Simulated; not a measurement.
{"formula": "NaAuSe2", "space_group": "P2_1/c", "property": "refractive index and optical absorption", "method": {"name": "r²SCAN by independent particles, moved to HSE06's gap, without excitons, local fields, phonons or spin–orbit coupling", "program": "dft", "known_error": "In our tests on 54 crystals with direct gaps over 1.2 eV, it missed the refractive index measured below the gap by 3% on average, while Abbe numbers were about a quarter too high, and absorption near the edge was often only half the measured."}, "notes": ["If p, d or f levels of Au form a band edge, spin–orbit coupling mixes them, which can brighten a weak or forbidden transition, though not one that parity forbids, and can shrink the spread between polarisations.", "The onsets share the error of HSE06's gap. In our tests on 150 semiconductors to which it gave 1 to 4 eV, HSE06 missed the measured gap by 0.3 eV on average, and was up to about 1 eV too narrow in ionic ones.", "Coordinates of k are in the reciprocal axes of the conventional cell.", "The remaining notes are on the crystal's structure and ground state.", "The gap in r²SCAN is typically 20 to 30% too narrow, by our tests."], "caution": "Some of these results are doubtful; see the notes after them.", "structure": {"cell": {"a": 7.006, "b": 8.467, "c": 6.78, "beta": 104.84}, "sites": [["Na", "4e", 0.23, 0.1317, 0.012], ["Au", "4e", 0.2831, 0.6311, 0.9937], ["Se", "4e", 0.0855, 0.6695, 0.253], ["Se", "4e", 0.4811, 0.0765, 0.7138]], "relaxed_in": "r²SCAN", "starting_structure": "a measured one from the Crystallography Open Database"}, "values": {"refractive_index_at_long_wavelengths": 3.0, "electronic_permittivity": 9.02, "refractive_index_at_589_nm": 3.6, "refractive_index_at_589_nm_by_polarisation": {"along b": 3.33, "at 43° from a": 3.38, "at 28° from c": 4.12}, "birefringence_at_long_wavelengths": 0.34, "birefringence_at_589_nm": 0.785, "abbe_number": null, "onset_of_direct_absorption_at_1_per_μm_eV": 1.8, "onset_above_band_gap_eV": 0.17, "onset_of_direct_absorption_at_10_per_μm_eV": 1.96, "direct_absorption_at_589_nm_per_μm": 17, "efficiency_of_an_ideal_solar_cell_0.5_μm_thick_by_direct_absorption_percent": 24.4}, "ground_state": {"method": "r²SCAN", "program": "dft", "energy_above_hull_meV_per_atom": 0, "magnetic_order": "none"}, "notes_on_the_results": {"notes": ["Every transition is moved up by 0.49 eV, which makes the least direct gap 1.73 eV, as in HSE06. The band gap in HSE06 is 1.62 eV, and without phonons nothing is absorbed between the two.", "The transition across r²SCAN's least direct gap, at a point near k = (0.13, 0, −0.48), is forbidden or nearly so: its Kane energy 2|p|²/m is under 0.01 eV. The first transition at that point whose mean Kane energy is 1 eV or more lies 0.93 eV higher.", "Some polarisation reaches 1 per μm at 1.76 eV, and at 1.88 eV all of them do, a spread of 0.12 eV. The first polarisation lies at 45° from a and the last at 38° from a, 82° apart.", "Up to 9 eV, the mean ε₂, smoothed, has peaks of 18 at 3.2 eV and 6.1 at 7.1 eV.", "Light of 589 nm lies above the direct gap, so the index there is the real part of a complex one, which we haven't tested and which can change fast with the wavelength. The mean index rises by 0.1172 from 656 to 486 nm, for an Abbe number of 22.1, which doesn't count, since the crystal absorbs at or near those wavelengths.", "Sunlight (AM1.5G) offers 24.7 mA/cm² above the band gap of 1.62 eV, of which a film 500 nm thick on a mirror, with no reflection at its front, absorbs 20.1 by direct transitions. With only the radiative loss of a perfect absorber with that gap, a film's efficiency would be 24.4%.", "Spin–orbit coupling, which is left out, narrows the band gap by 0.05 eV, but hardly changes the least direct one.", "The remaining notes are on the crystal's structure and ground state.", "Learned potentials relaxed some other structures of this formula and put them higher, and DFT didn't calculate them, so one may still be lower."]}, "run_times": {"this_property": ["HSE06 single point with band energies (16 atoms, 40 k-points, bands at 8 k-points): 47 s on 32 vCPUs (AMD EPYC).", "r²SCAN single point with independent-particle optics, 2 runs (16 atoms, 40 k-points): 40 s (1 k-point for the optics, 24 empty bands) and 17 min (72 empty bands) on 4 vCPUs (AMD EPYC).", "Together these used 97 vCPU-minutes."]}}